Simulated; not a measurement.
{"formula": "Pd8Al2Ge", "space_group": "Immm", "property": "electric field gradients and quadrupole couplings", "method": {"name": "r²SCAN", "program": "our DFT code", "known_error": "In our tests on 74 crystals, 83 quadrupole couplings of various elements lay typically 10% from the measured ones, and within 25% four times in five, though small ones can be far off."}, "notes": ["The gradients are for atoms at rest. Vzz is the tensor's principal value of largest size. A coupling is the size of eQVzz/h, for the isotope's tabulated quadrupole moment Q (Stone, IAEA, INDC(NDS)-0833, 2021). A site's number counts its element's sites in the structure's order."], "caution": "Some of these results are doubtful; see the notes after them.", "structure": {"cell": {"a": 4.121, "b": 7.055, "c": 11.267}, "sites": [["Pd", "4g", 0, 0.3152, 0], ["Pd", "4i", 0, 0, 0.1381], ["Pd", "8l", 0, 0.222, 0.3411], ["Al", "4j", 0.5, 0, 0.3055], ["Ge", "2b", 0, 0.5, 0.5]], "relaxed_in": "r²SCAN", "starting_structure": "a calculated one from the Alexandria database"}, "values": {"sites": {"Pd1": {"Vzz_1e21_V_per_m2": -0.63, "asymmetry": 0.04, "isotope": "105Pd", "quadrupole_coupling_size_MHz": 10.1, "highest_NQR_line_MHz": 3.03}, "Pd2": {"Vzz_1e21_V_per_m2": -5.95, "asymmetry": 0.46, "isotope": "105Pd", "quadrupole_coupling_size_MHz": 95.0, "highest_NQR_line_MHz": 27.4}, "Pd3": {"Vzz_1e21_V_per_m2": 4.57, "asymmetry": 0.81, "isotope": "105Pd", "quadrupole_coupling_size_MHz": 72.9, "highest_NQR_line_MHz": 19.9}, "Al": {"Vzz_1e21_V_per_m2": -0.31, "asymmetry": 0.59, "Vzz_axis": "along b", "isotope": "27Al", "quadrupole_coupling_size_MHz": 1.1, "highest_NQR_line_MHz": 0.31}, "Ge": {"Vzz_1e21_V_per_m2": 2.36, "asymmetry": 0.18, "isotope": "73Ge", "quadrupole_coupling_size_MHz": 11.2, "highest_NQR_line_MHz": 1.86}}}, "ground_state": {"method": "r²SCAN", "program": "our DFT code", "energy_above_hull_meV_per_atom": 62, "magnetic_order": "none"}, "notes_on_the_results": {"notes": ["By Löwdin's projections, Al's p orbital along the axis of Vzz holds 0.74 electrons, and the two across it 0.71 each on average. These counts move charge from anions to cations, so they compare only between sites with like neighbours, and to about 0.03 electron. In our tests an imbalance of under 0.2 electron followed the gradient poorly.", "The gradient at Pd1, Pd2 and Pd3 is what is left of large parts that cancel. In our repeats of gradients over 0.3 × 10²¹ V/m² that passed our other checks, our DFT code's and VASP's sizes differed by over a quarter at 3 of 36 sites of Pd and 12 of 55 of Pt.", "At Pd1, Pd2, Pd3 and Ge, a coarser mesh of k-points may change the gradient by up to a quarter, or by 0.04 × 10²¹ V/m² where it is small.", "Where the asymmetry is near 1, Vzz's sign and axis say little.", "The remaining notes are on the crystal's structure and ground state.", "Another structure of this formula, one from Alexandria in space group C2/m, lies 28 meV per atom below the crystal."]}, "run_times": {"this_property": ["Our DFT code, r²SCAN single point with electric field gradients (11 atoms, 1,296 k-points): 23 s on 16 vCPUs (Intel Xeon).", "Our DFT code, r²SCAN single point with electric field gradients (11 atoms, 540 k-points): 22 s on 4 vCPUs (Intel Xeon).", "Our DFT code, r²SCAN single point (11 atoms, 540 k-points): 31 s on 4 vCPUs (Intel Xeon).", "Together these used 9.7 vCPU-minutes."]}}